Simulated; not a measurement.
{"formula": "Sr3BCNCl2", "space_group": "Pnma", "property": "lattice thermal conductivity", "of": {"temperature_K": 300}, "method": {"name": "the phonons' Boltzmann equation with three-phonon, four-phonon and isotope scattering, and wave-like tunnelling between branches, on forces from r²SCAN", "program": "The DFT code, phono3py 4.13 and FourPhonon 1.3, with our own scripts for the force constants", "known_error": "In our test of r²SCAN near 300 K on 44 crystals that are bonded in three dimensions, it lay typically 13% above single crystals' measured values and 50% above polycrystals', and one in ten was off by a factor of 2."}, "notes": ["The crystal is taken as perfectly ordered, and any mixing of its elements on one kind of site, as in a solid solution, would usually lower the conductivity, and greatly if their masses differ widely.", "The conductivity is a mean over directions, for the perfect lattice as it is at 0 K, whether or not that survives to this temperature.", "The force constants were fitted to the forces in 46 randomly displaced supercells, with Born charges found by perturbation theory with r²SCAN.", "The strongest bonds set the cubic forces' share, which says little of a loosely held atom.", "The carriers' medians are weighted by the heat that each mode carries, and that of the free path needn't be the product of the other two. These medians follow whichever modes still carry the heat, so more scattering can raise them.", "The carriers' speed along a direction is only its part that way, and the figures that name no direction are of the mean.", "Branches are counted from the lowest at each wavevector.", "The phonons' mesh has 165 wavevectors, and a listed mode's share of the heat is that of all its equivalent wavevectors together. The modes nearest Γ also stand for the longer waves that the mesh misses, so their shares, and those of the lowest frequencies, depend on the mesh. The four-phonon rates are sampled at random, so the lifetime and share of a mode that is scattered mostly that way can be far off.", "Tunnelling between branches is in the conductivity, and is left out of the shares of the heat and of the medians.", "An element's sites are numbered in the order in which the structure lists them.", "Wavevectors q are in the reciprocal axes of the conventional cell.", "The remaining notes are on the crystal's structure and ground state.", "The gap in r²SCAN is typically 20 to 30% too narrow, by our tests."], "caution": "Some of these results are doubtful; see the notes after them.", "values": {"conductivity_W_per_m_K": 1.6, "conductivity_by_axis_W_per_m_K": {"a": 0.82, "b": 3.0, "c": 1.2}, "isotopically_pure_conductivity_W_per_m_K": 1.7, "conductivity_in_100_nm_grains_W_per_m_K": 1.5, "conductivity_by_axis_within_one_100_nm_grain_W_per_m_K": {"a": 0.76, "b": 2.6, "c": 1.0}, "frequency_below_which_heat_is_carried_in_100_nm_grains_cm-1": {"50%": 71, "90%": 211}, "percent_of_heat_by_the_lowest_three_branches_in_100_nm_grains": 29, "lattice_thermal_diffusivity_mm2_per_s": 1.0, "isochoric_heat_capacity_MJ_per_m3_K": 1.59, "heat_carriers": {"median_free_path_nm": 7.4, "median_speed_km_per_s": 2.0, "median_lifetime_ps": 3.9, "percent_of_heat_capacity_that_carries_half_the_heat": 3.0}, "heat_carriers_along_the_best_direction": {"median_speed_km_per_s": 1.7, "median_lifetime_ps": 3.8, "percent_of_heat_capacity_that_carries_half_the_heat": 2.9}, "heat_carriers_along_the_worst_direction": {"median_speed_km_per_s": 1.5, "median_lifetime_ps": 3.8, "percent_of_heat_capacity_that_carries_half_the_heat": 0.74}, "frequency_below_which_heat_is_carried_cm-1": {"50%": 60, "90%": 176}, "percent_of_heat_by_frequency_cm-1": {"0 to 50": 44, "50 to 100": 31, "100 to 150": 13, "150 to 200": 3, "200 to 250": 2, "250 to 300": 2, "300 to 350": 4, "over 350": 1}, "percent_of_heat_by_branch": {"1": 12, "2": 11, "3": 10, "4": 8, "5": 4, "6": 4, "7 to 96": 51}, "modes_that_carry_the_most_heat": [{"branch": 4, "at": "q = (0, 1/11, 1/5)", "equivalent_wavevectors": 4, "frequency_cm-1": 40, "speed_km_per_s": 4.1, "lifetime_ps": 13, "percent_of_heat": 3.8}, {"branch": 3, "at": "q = (0, 1/11, 0)", "equivalent_wavevectors": 2, "frequency_cm-1": 38, "speed_km_per_s": 4.8, "lifetime_ps": 13, "percent_of_heat": 3.1}, {"branch": 1, "at": "q = (1/3, 1/11, 1/5)", "equivalent_wavevectors": 8, "frequency_cm-1": 28, "speed_km_per_s": 2.2, "lifetime_ps": 12, "percent_of_heat": 1.9}, {"branch": 4, "at": "q = (0, 0, 1/5)", "equivalent_wavevectors": 2, "frequency_cm-1": 32, "speed_km_per_s": 5.2, "lifetime_ps": 8.9, "percent_of_heat": 1.7}, {"branch": 2, "at": "q = (0, 1/11, 1/5)", "equivalent_wavevectors": 4, "frequency_cm-1": 29, "speed_km_per_s": 3.4, "lifetime_ps": 8.3, "percent_of_heat": 1.7}, {"branch": 2, "at": "q = (1/3, 1/11, 1/5)", "equivalent_wavevectors": 8, "frequency_cm-1": 34, "speed_km_per_s": 2.7, "lifetime_ps": 6.9, "percent_of_heat": 1.5}, {"branch": 1, "at": "q = (0, 1/11, 0)", "equivalent_wavevectors": 2, "frequency_cm-1": 9, "speed_km_per_s": 1.7, "lifetime_ps": 47, "percent_of_heat": 1.5}, {"branch": 2, "at": "q = (1/3, 1/11, 0)", "equivalent_wavevectors": 4, "frequency_cm-1": 29, "speed_km_per_s": 2.5, "lifetime_ps": 12, "percent_of_heat": 1.4}], "heat_capacity_weighted_anharmonic_linewidth_percent_of_frequency": 2.7, "cubic_forces_at_classical_thermal_displacements_percent_of_harmonic": 18, "four_phonon_percent_of_heat_carrying_phonons_scattering": 18, "tunnelling_percent_of_conductivity": 17}, "structure": {"cell": {"a": 14.617, "b": 4.073, "c": 11.674}, "sites": [["Sr", "4c", 0.1111, 0.25, 0.1325], ["Sr", "4c", 0.3241, 0.25, 0.3016], ["Sr", "4c", 0.3573, 0.25, 0.9381], ["B", "4c", 0.2557, 0.25, 0.6089], ["C", "4c", 0.2849, 0.25, 0.7265], ["N", "4c", 0.2426, 0.25, 0.4935], ["Cl", "4c", -0.0028, 0.25, 0.3603], ["Cl", "4c", 0.0435, 0.25, 0.8915]], "relaxed_in": "r²SCAN", "starting_structure": "a calculated one from the Materials Project"}, "ground_state": {"method": "r²SCAN", "program": "dft", "energy_above_hull_meV_per_atom": 0, "magnetic_order": "none"}, "notes_on_the_results": {"notes": ["The conductivity would be 24% higher without four-phonon scattering, and 3% lower in the relaxation-time approximation.", "Our own correction for the longest sound waves, which phono3py's mesh samples poorly, gives 8% of the conductivity.", "The grains' walls are taken to scatter every phonon. The conductivity in grains includes 0.28 W/(m K) of tunnelling, which was calculated again with the walls' scattering added to the modes' widths. The values by axis within one grain include tunnelling.", "Tunnelling isn't calculated again for the mean values without four-phonon scattering and with one isotope of each element, but is held at 0.27 W/(m K).", "By the fitted force constants, the lowest optical mode at Γ is 14 cm⁻¹, moving the atoms mostly along b, with 76% of its kinetic energy on Sr (33% on Sr3 and 27% on Sr2) and 12% on Cl; and the lowest mode of the waves that double the cell, at q = (0, 0, 1/2), is 10 cm⁻¹, moving the atoms mostly along b, with 74% of its kinetic energy on Sr (28% on Sr3 and 25% on Sr2) and 16% on Cl. Under 40 cm⁻¹ the fit can be off by tens of cm⁻¹, and can hide a weak instability. A mode can be low because its atoms are heavy, so these shares needn't show which atom is held most loosely.", "In its harmonic spectrum, by frozen waves, a mode at Γ or on the zone's boundary is too soft, beside the calculation's noise, to be sure of its frequency or that it's real."]}, "run_times": {"this_property": ["Drawing of randomly displaced supercells: 3 s on 4 vCPUs (AMD EPYC).", "r²SCAN single point, 44 runs: from 12 s (128 atoms, 1 k-point) to 41 s (96 atoms, 2×2×2 k-mesh) on 16 vCPUs (AMD EPYC), summing to 14 min.", "r²SCAN single point, 6 runs (96 atoms, 1 k-point): 25 to 31 s each on 4 vCPUs (AMD EPYC), summing to 2.7 min.", "r²SCAN DFPT permittivity and Born charges with their ground state (32 atoms, 24 k-points, further k-points of its own for the field's response): 56 s on 16 vCPUs (AMD EPYC).", "phono3py and FourPhonon, phonon Boltzmann transport with three-phonon scattering and randomly sampled four-phonon processes, after a fit of force constants to given forces (32 atoms, 165 three-phonon q-points): 7.7 min on 16 vCPUs (AMD EPYC).", "Together these used 6.1 vCPU-hours."]}}